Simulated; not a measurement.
{"formula": "TlPbUCl6", "space_group": "P-31c", "property": "Bader charges", "method": {"name": "r²SCAN+U (U = 1 eV on uranium), with Bader's analysis of the density", "program": "our DFT code", "known_error": "In our tests on over 100 crystals, our DFT code's and VASP's mean charges of an element differed by 0.01 e in the median, and by about 0.3 e at most, in perchlorates, where our DFT code's match a calculation with all the electrons."}, "notes": ["A Bader charge is not an oxidation state: in a salt it's usually smaller, and in an alloy it also counts how the atoms share the space.", "Our own script averages the atoms' charges, and gives any maximum of the density on a bond between two like atoms of a non-metal or metalloid to those atoms.", "The values leave out spin–orbit coupling.", "The remaining notes are on the crystal's structure and ground state.", "The ground state's moments on uranium are the spins alone, without the orbital moments that spin–orbit coupling brings. The real moments on uranium, and their order, may be quite different, or they may vanish.", "In our tests on UO₂, CeO₂ and CeF₃, the gap in r²SCAN+U was about 1 to 3 eV too narrow (against the measured gaps in Chen and Kaltsoyannis, J. Phys. Chem. C 126, 11426, 2022; Lukens et al., Chemical Science, 2023; and Itoh et al., Journal of Luminescence, 2009).", "With spin–orbit coupling a gap in r²SCAN+U is usually too narrow, so it needn't be nearer the real one than the gap without.", "r²SCAN+U can choose the wrong magnetic order, or give one to a crystal that really has none."], "caution": "The crystal's structure or ground state is in some doubt; see the notes after the results.", "structure": {"cell": {"a": 7.464, "c": 13.159}, "sites": [["Tl", "2b", 0, 0, 0], ["Pb", "2c", "1/3", "2/3", 0.25], ["U", "2d", "2/3", "1/3", 0.25], ["Cl", "12i", 0.0125, 0.3707, 0.6324]], "relaxed_in": "r²SCAN+U (U = 1 eV on uranium)", "starting_structure": "a calculated one from the Alexandria database"}, "values": {"mean_charges_e": {"Tl": 0.8, "Pb": 1.35, "U": 2.13, "Cl": -0.71}, "mean_basin_volumes_Å3": {"Tl": 34.5, "Pb": 24.7, "U": 22.0, "Cl": 36.8}}, "ground_state": {"method": "r²SCAN+U", "program": "our DFT code", "energy_above_hull_meV_per_atom": 54, "magnetic_order": "ferromagnetic", "kind_of_order_is_decided_in_this_method": false}, "notes_on_the_results": {"notes": ["The basins leave out 5% of the cell, where the density is under 0.001 electrons per bohr³.", "The remaining notes are on the crystal's structure and ground state.", "The magnetic order is undecided, since the lowest states are too close to rank with confidence. The spins lie 7.5 Å or more apart and hardly couple, so they would be paramagnetic at all but the lowest temperatures.", "The gap depends on the order: in r²SCAN+U and on the same k-points, another state, with opposed spins and no net moment, has a gap that is 0.05 eV wider."]}, "run_times": {"this_property": ["Our DFT code, r²SCAN+U single point with Bader charges (18 atoms, 75 k-points, spin-polarised): 56 s on 16 vCPUs (Intel Xeon)."]}}